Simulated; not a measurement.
{"formula": "AgPd4O8", "space_group": "C2/m", "property": "relaxed structure and formation energy", "method": {"name": "r²SCAN", "program": "dft", "known_error": "On oxides and halides in our tests, it missed measured formation enthalpies by 0.07 eV per atom and volumes by 1% on average. Its competing phases and elements may have used any of our builds. Put on one zero, their energies agreed within 0.13 meV per atom in nine of ten, but about one magnetic run in fifty ended in another state."}, "notes": ["The hull is built from a list of measured and predicted phases of these elements, in the same method. Most of those were relaxed by a learned potential and then loosely by DFT, which in a few left the potential's cell as it was.", "In our tests the cohesive energies of 22 transition metals missed by 0.4 eV per atom on average, and a compound carries its elements' errors in proportion.", "The states at the Fermi level are averaged over about 0.1 eV.", "A label such as Pd1 counts that element's sites, in the structure's order.", "The formation energy is relative to fcc Ag, fcc Pd (ferromagnetic in r²SCAN, unlike the real metal; the moments lower that metal by about 10 meV per Pd atom) and O₂ molecules.", "Our list of phases has no other structure of this formula, so none was compared.", "Without a U, r²SCAN can turn an insulating oxide or halide with moments into a metal.", "r²SCAN can give a metal moments that are too large, or that the real one lacks, and can choose the wrong order."], "caution": "Some of these results are doubtful; see the notes after them.", "structure": {"cell": {"a": 10.739, "b": 6.081, "c": 5.76, "beta": 105.77}, "sites": [["Ag", "2a", 0, 0, 0], ["Pd", "4h", 0, 0.2516, 0.5], ["Pd", "4i", 0.2516, 0, 0.5081], ["O", "4i", 0.1007, 0, 0.6921], ["O", "4i", 0.3956, 0, 0.3184], ["O", "8j", 0.1369, 0.2435, 0.3226]], "relaxed_in": "r²SCAN", "before_relaxation": {"source": "a calculated one from the Alexandria database", "space_group": "C2/m", "cell": {"a": 10.865, "b": 6.225, "c": 6.945, "beta": 124.55}, "sites": [["Ag", "2a", 0, 0, 0], ["Pd", "4h", 0, 0.2487, 0.5], ["Pd", "4i", 0.2555, 0, 0.5156], ["O", "4i", 0.1454, 0, 0.6751], ["O", "4i", 0.3533, 0, 0.3361], ["O", "8j", 0.0997, 0.2407, 0.3159]]}}, "values": {"formation_energy_eV_per_atom": -0.386, "energy_above_hull_meV_per_atom": 94, "cohesive_energy_eV_per_atom": 3.62, "band_gap_eV": 0.0, "states_at_fermi_level_per_eV_per_atom": 0.33, "unenhanced_sommerfeld_coefficient_mJ_per_K2_per_mol_of_atoms": 0.78, "density_g_per_cm3": 6.07, "volume_Å3_per_atom": 13.92, "magnetic_order": "antiferromagnetic", "kind_of_order_is_decided_in_this_method": false, "net_moment_μB_per_formula_unit": 0.0, "dimensions_of_bonding": 3, "is_polar": false, "nearest_neighbours_Å": {"Pd–O": 2.0, "Ag–O": 2.32}, "neighbours": {"Ag": "6 O (2 at 2.32 and 4 at 2.51 Å)", "Pd1": "6 O (2 at 2.00, 2 at 2.01 and 2 at 2.02 Å) [PdO₆ octahedron, angles 82 to 98°]", "Pd2": "6 O at 2.03 to 2.16 Å [PdO₆ octahedron, angles 80 to 101°]", "O1": "3 Pd (2 at 2.02 and 1 at 2.16 Å) and 1 Ag at 2.32 Å", "O2": "3 Pd (2 at 2.00 and 1 at 2.12 Å)", "O3": "3 Pd (1 at 2.01, 1 at 2.03 and 1 at 2.04 Å) and 1 Ag at 2.51 Å"}, "shortest_distances_of_other_pairs_Å": {"Pd–Pd": 3.02, "Ag–Pd": 3.26}, "lowest_mixture_of_other_formulas": [{"formula": "AgPd3O6", "space_group": "Cmmm", "share_of_atoms": 0.769, "formation_energy_eV_per_atom": -0.489, "structure_is_from": "OQMD"}, {"formula": "PdO2", "space_group": "Pnnm", "share_of_atoms": 0.231, "formation_energy_eV_per_atom": -0.449, "structure_is_by_analogy": true}], "energy_above_that_mixture_meV_per_atom": 94}, "notes_on_the_results": {"notes": ["DFT reaches this structure both by itself and after a learned potential has taken the relaxation's first steps. No distortion of lower symmetry was looked for, except any that an order of spins or orbitals brings, so the crystal may be unstable against one.", "The crystal's relaxation moved far from the starting structure.", "Through its 6 O, Ag shares edges with 6 Pd, and corners with 6 Pd. Through its 6 O, Pd1 shares edges with 2 Ag and 6 Pd. Through its 6 O, Pd2 shares edges with 1 Ag and 6 Pd, and corners with 3 Ag.", "The magnetic order is undecided, since the lowest states are too close to rank with confidence.", "Its Fermi level lies about 0.4 eV above a gap of about 0.6 eV, with 1 electron between them for every 13 atoms."]}, "run_times": {"relaxation_and_ground_state": ["The learned potential PET-MAD, first guess at the structure, which DFT may not use (13 atoms): 15 s on 4 vCPUs (AMD EPYC).", "r²SCAN single point, 33 runs (13 atoms): from 8 s (105 k-points, light settings) to 31 s (120 k-points, spin-polarised, light settings) on 4 vCPUs (Intel Xeon), summing to 11 min.", "r²SCAN single point, 36 runs: from 5 s (13 atoms, 5×5×5 k-mesh, spin-polarised, light settings) to 75 s (26 atoms, 256 k-points, spin-polarised) on 16 vCPUs, summing to 11 min.", "r²SCAN relaxation, 8 runs: from 10 s (13 atoms, 96 k-points, spin-polarised, 2 steps) to 2.1 min (13 atoms, 512 k-points, spin-polarised, 16 steps) on 16 vCPUs, summing to 5.6 min.", "r²SCAN single point with band energies (13 atoms, 512 k-points, bands at 320 k-points, spin-polarised): 71 s on 16 vCPUs (Intel Xeon).", "Together these used 5.6 vCPU-hours."]}}